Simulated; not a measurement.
{"formula": "BaHo2Te4", "space_group": "Pnma", "property": "refractive index and optical absorption", "method": {"name": "r²SCAN+rVV10 by independent particles, moved to HSE06's gap, without excitons, local fields, phonons or spin–orbit coupling", "program": "our DFT code", "known_error": "We have no test with 4f electrons held in the core, and in our tests on 54 other crystals with direct gaps over 1.2 eV, it missed the refractive index measured below the gap by 3% on average."}, "notes": ["If p, d or f levels of Te form a band edge, spin–orbit coupling mixes them, which can brighten a weak or forbidden transition, though not one that parity forbids, and can shrink the spread between polarisations. The 4f electrons of Ho are held in the core, so every transition from or to them is missing, and the real crystal can absorb light below these onsets.", "The onsets share the error of HSE06's gap. In our tests on six semiconductors with 4f electrons in the core, HSE06's gap was narrower than the measured one, mostly an edge of absorption, by 0.35 eV on average and by up to 0.6.", "The remaining notes are on the crystal's structure and ground state.", "Ho is calculated as trivalent, with its 4f electrons held in the core, so their moment and levels are left out. Its PAW file is pslibrary's, regenerated with an added f projector that was set by agreement with VASP.", "Without spin–orbit coupling, a narrow gap in r²SCAN+rVV10 of a compound of Sb, Te, Hg or Tl can be too wide as well as too narrow.", "With spin–orbit coupling a gap in r²SCAN+rVV10 is usually too narrow, so it needn't be nearer the real one than the gap without.", "The ground state's values with spin–orbit coupling are our DFT code's without it, plus the changes that VASP finds in r²SCAN, since our DFT code can't add it with our PAW files that hold 4f electrons in the core."], "caution": "Some of these results are doubtful; see the notes after them.", "values": {"refractive_index_at_long_wavelengths": 2.76, "electronic_permittivity": 7.6, "refractive_index_at_589_nm": 3.18, "refractive_index_at_589_nm_by_polarisation": {"along a": 3.09, "along b": 3.26, "along c": 3.18}, "birefringence_at_long_wavelengths": 0.064, "birefringence_at_589_nm": 0.165, "abbe_number": null, "onset_of_direct_absorption_at_1_per_μm_eV": 2.12, "onset_above_band_gap_eV": 0.79, "onset_of_direct_absorption_at_10_per_μm_eV": 2.72, "direct_absorption_at_589_nm_per_μm": 0.94, "efficiency_of_an_ideal_solar_cell_0.5_μm_thick_by_direct_absorption_percent": 13.8}, "structure": {"cell": {"a": 13.659, "b": 4.43, "c": 16.109}, "sites": [["Ba", "4c", 0.2382, 0.25, 0.17], ["Ho", "4c", 0.0584, 0.25, 0.3906], ["Ho", "4c", 0.0814, 0.25, 0.9037], ["Te", "4c", 0.0912, 0.25, 0.5761], ["Te", "4c", 0.2958, 0.25, 0.8407], ["Te", "4c", 0.3731, 0.25, 0.529], ["Te", "4c", 0.4723, 0.25, 0.284]], "relaxed_in": "r²SCAN+rVV10", "starting_structure": "a measured one from the Crystallography Open Database"}, "ground_state": {"method": "r²SCAN+rVV10", "program": "our DFT code", "energy_above_hull_meV_per_atom": 0, "magnetic_order_without_4f_moments": "none"}, "notes_on_the_results": {"notes": ["Every transition is moved up by 0.31 eV, which makes the least direct gap 1.34 eV, as in HSE06. That is also its band gap.", "The transition across r²SCAN+rVV10's least direct gap, at Γ, is forbidden or nearly so: its Kane energy 2|p|²/m is under 0.01 eV. The first transition at that point whose mean Kane energy is 1 eV or more lies 0.89 eV higher.", "Direct absorption that is under 1 per μm, but can still matter in a thick piece, begins at the least direct gap of 1.34 eV.", "Some polarisation reaches 1 per μm at 1.92 eV, and at 2.18 eV all of them do, a spread of 0.26 eV. By axis, it is first reached at 2.09 eV along a, 2.18 eV along b and 1.92 eV along c.", "Up to 8 eV, the mean ε₂, smoothed by 0.1 eV, has peaks of 12 at 3.3 eV and 9.1 at 5.2 eV.", "Light of 589 nm lies above the direct gap, so the index there is the real part of a complex one, which we haven't tested and which can change fast with the wavelength. The mean index rises by 0.4138 from 656 to 486 nm, for an Abbe number of 5.3, which doesn't count, since the crystal absorbs at or near those wavelengths.", "Sunlight (AM1.5G) offers 35.1 mA/cm² above the band gap of 1.34 eV, of which a film 500 nm thick on a mirror, with no reflection at its front, absorbs 14.8. With only the radiative loss of a perfect absorber with that gap, a film's efficiency would be 13.8%.", "Spin–orbit coupling, which is left out, narrows the least direct gap by an estimated 0.23 eV, and may move the onsets by as much. The absorption at 589 nm could then be much stronger.", "The remaining notes are on the crystal's structure and ground state.", "The ground state's band edges weren't searched for again with spin–orbit coupling, so its gap with that may be too wide."]}, "run_times": {"this_property": ["Our DFT code, HSE06 single point with band energies (28 atoms, 6 k-points, bands at 5 k-points): 5.0 min on 32 vCPUs (AMD EPYC).", "Our DFT code, r²SCAN+rVV10 single point with independent-particle optics (28 atoms, 20 k-points, 10-point k-mesh for the optics, 418 bands, k·p interpolation between the k-points): 96 s on 16 vCPUs (AMD EPYC).", "Our DFT code, r²SCAN+rVV10 single point with independent-particle optics (28 atoms, 20 k-points, 1 k-point for the optics, 107 empty bands): 56 s on 16 vCPUs (AMD EPYC).", "Together these used 3.4 vCPU-hours."]}}